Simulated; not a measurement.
{"formula": "CaPd3V4O12", "space_group": "Im-3", "property": "surface energy and work function", "of": {"face": "(2 1 1)", "terminations": ["O, with O at 0.46 Å beneath it as cut", "O, with O at 0.69 Å and O at 0.89 Å beneath it as cut"]}, "method": {"name": "r²SCAN on a slab", "program": "dft", "known_error": "In our r²SCAN tests on four faces of Fe and Ni, work functions were 0.25 to 1.0 eV too low, and Fe's mean surface energy matched measurement; other magnets' are untested."}, "notes": ["The slab was started in the crystal's magnetic order, and no other was tried at the face.", "The surface stress is rough: in our test on one face of a metal, it went from 0.8 to 1.9 N/m with the mesh and the thickness.", "The moments are sizes, for each element's outermost atoms, however deep those lie. Each is within a sphere whose radius is about 0.4 of its atom's shortest bond, so a change in that bond at the face changes the value by that alone.", "The cut isn't flat, but goes round some atoms.", "The cut breaks 12.0 V–O (1.94 Å), 9.0 Ca–O (2.56 Å) and 3.0 Pd–O (2.04 Å) bonds per nm², besides 9.0 Pd–O (2.79 Å) contacts, for the two new faces together.", "The slab's two sides differ, so its energy and stress are their means, and any pair of numbers is in the order of the terminations.", "The slab's atoms weren't shaken in DFT, so any distortion that orders the orbitals at the face may have been missed. In our tests with a U on six faces whose ions have a choice of orbitals, shaking lowered two surface energies, by 12 and 23%.", "The slab is bare and stoichiometric. A learned potential (PET-OMat) chose its cut and starting positions, from which r²SCAN relaxed it, with its middle held. A reconstruction may have been missed, and no other thickness was tried.", "The remaining notes are on the crystal's structure and ground state.", "The measured crystal that matches it was made under high pressure, and may be only metastable at normal pressure.", "Without a U, r²SCAN can turn an insulating oxide or halide with moments into a metal.", "r²SCAN can give a metal moments that are too large, or that the real one lacks, and can choose the wrong order."], "caution": "Some of these results are doubtful; see the notes after them.", "values": {"mean_surface_energy_J_per_m2": 0.87, "work_function_eV": [4.94, 5.71], "mean_tensile_surface_stress_averaged_over_directions_N_per_m": -0.6, "outer_atoms_move_out_from_slab_middle_A": [{"O": 0.37}, {"O": -0.18}], "moment_within_spheres_of_topmost_atoms_μB": [{"V": 0.08}, {"V": 0.1}], "their_moment_within_spheres_in_the_crystal_μB": [{"V": 0.88}, {"V": 0.88}]}, "structure": {"cell": {"a": 7.389}, "sites": [["Ca", "2a", 0, 0, 0], ["Pd", "6b", 0, 0.5, 0.5], ["V", "8c", 0.25, 0.25, 0.25], ["O", "24g", 0, 0.1844, 0.2937]], "relaxed_in": "r²SCAN", "starting_structure": "a measured one from the Crystallography Open Database", "slab": {"atoms": 80, "thickness_A": 12.1, "surface_cell": {"a": 6.4, "b": 10.45, "gamma": 90.0}}}, "ground_state": {"method": "r²SCAN", "program": "dft", "energy_above_hull_meV_per_atom": 145, "magnetic_order": "ferromagnetic"}, "notes_on_the_results": {"notes": ["Relaxing moves O atoms by up to 1.1 Å, so the values are of a face that has rearranged, and may no longer end as it was cut.", "In r²SCAN+U (U = 1 eV on V) the crystal is a metal. Here it's relaxed and cut without the U, which our slabs keep only for closed shells, or for magnets with a clear gap. The slab's d or f electrons may still have settled in other orbitals than the crystal's, which isn't checked directly.", "Another cut of this face gives 0.84 J/m², as the mean of its two sides.", "The remaining notes are on the crystal's structure and ground state.", "The V ions lie on a symmetry axis and, by a rough count from the net moment, may have their d level partly filled, and no run started from a Jahn–Teller distortion that alternates from ion to ion. So r²SCAN could have missed a gap that needs such a distortion, or an order of the orbitals or charges."]}, "run_times": {"this_property": ["The learned potential PET-OMat, first guess at the structure, which DFT may not use (20 atoms): 8 s on 4 vCPUs (Intel Xeon).", "The learned potential PET-OMat, screening and relaxations of candidate slabs, 4 runs: from 99 s (at most 96 atoms, 1 face) to 5.0 min (at most 148 atoms, 4 faces) on 16 vCPUs (AMD EPYC), summing to 14 min.", "r²SCAN relaxation in a fixed cell, 4 runs (spin-polarised, cell with vacuum): from 2.4 min (40 atoms, 36 k-points, 6 steps) to 16 min (60 atoms, 25 k-points, 19 steps) on 16 vCPUs, summing to 39 min.", "r²SCAN single point, 7 runs (spin-polarised): from 2.0 min (40 atoms, 81 k-points, cell with vacuum) to 17 min (80 atoms, 54 k-points, cell with vacuum) on 16 vCPUs, summing to 46 min.", "Together these used 26 vCPU-hours.", "These runs were for 4 cuts of its faces together."]}}